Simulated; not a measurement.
{"material": "amorphous Ga₂Ti₂O₇ on GaN", "family": "amorphous insulators on GaN and silicon carbide", "design": {"channel": "GaN", "host": "Ti", "guest": "Ga", "share": 0.5, "nitrogen": 0}, "what": "one periodic stack of amorphous Ga₂Ti₂O₇ and GaN(0001), with two interfaces", "formula": "Ga142Ti22H18N120O86", "method": "Quenched from the melt with the learned potential PET-MAD, and partly relaxed in r²SCAN with the channel's inner planes held. The barriers use this stack's line-up, HSE06 edges for the channel, and dielectric-dependent PBE0 edges for the vibrating glass. The channel is two mirrored halves, whose backs are capped with hydrogen and face each other across a gap.", "check_against_measurements": {"summary": "Barriers for holes were compared with 18 photoemission values from three groups, mostly of simple oxides on GaN. A change of insulator within one group's values was 0.63 eV off, against 1.03 eV for predicting no change, but among the metal oxides alone it was hardly better than predicting no change. Barriers for electrons failed the same check (1.6 eV off, no better than no change), and oxynitrides, the interface's own dipole and the other properties are unchecked.", "properties": {"barrier for holes": {"bar": "missed, with an error in a change of 0.63 eV, where 0.5 was allowed and predicting no change gives 1.03", "least_change_taken_as_resolved": "0.65 eV"}}, "failed": {"barrier for electrons": "an error in a change of 1.63 eV, against a bar of 0.50 and 1.60 for predicting no change"}}, "known_limit": "Against 12 measured cases on GaN and SiC, ten of this method's conduction edges were within about 0.8 eV, as often high as low. MgO's was about 3 eV too low, and that of an oxide of Al and Ti 1.5 eV too high. So a change in the barrier for electrons between insulators was no better than predicting none.", "caveats": ["By our own rule, a cell is partly crystallised if its cations' strongest Bragg peak is over half a perfect crystal's. Glassy ones have 0.15 to 0.4 of it, and some lie between.", "The hybrid's gaps of these glasses can miss those of real films by about 2 eV either way. Silica's is 9.9 eV against a measured 8.9 (Afanas'ev and Stesmans, 2000), and MgO's barriers on GaN are 2.3 eV for holes and 0.1 for electrons, against a measured 1.2 and 2.8 (Supardan and colleagues, 2019)."], "against_photoemission": "This very pair wasn't compared. In the check's Ga₂O₃ on GaN, the insulator's conduction edge over the channel's valence edge is 0.38 eV below one group's measured value, and the barrier for holes is within 0.1 eV of one group's measured value. In the check's TiO₂ on GaN, the insulator's conduction edge over the channel's valence edge is 0.53 eV above one group's measured value, and the barrier for holes is 0.34 eV above one group's measured value. This design may miss by another amount.", "quench_ps": 13.8, "partly_crystallised": false, "strongest_bragg_peak_of_the_cations": 0.191, "barriers_ev": {"electrons": 1.318, "holes": 0.89}, "r2scan_gap_at_one_k_point_ev": 2.307, "largest_force_left_ev_angstrom": 0.088, "structure_from_learned_potential": {"lattice_angstrom": [[9.567, 5.524, 0.0], [-9.567, 5.524, 0.0], [0.0, 0.0, 46.351]], "sites_fractional": [["Ga", 0.0039, 0.5024, 0.606], ["Ga", 0.1649, 0.8303, 0.6051], ["Ga", 0.0041, 0.9995, 0.6068], ["Ga", 0.1649, 0.3331, 0.6061], ["Ga", 0.3328, 0.6706, 0.6037], ["Ga", 0.3373, 0.172, 0.6056], ["Ga", 0.5046, 0.5001, 0.6039], ["Ga", 0.6633, 0.8308, 0.6054], ["Ga", 0.5032, 0.0016, 0.6031], ["Ga", 0.6687, 0.3331, 0.604], ["Ga", 0.8331, 0.6709, 0.6066], ["Ga", 0.8355, 0.1691, 0.6051], ["N", 0.1656, 0.6669, 0.5901], ["N", 0.3326, 0.0011, 0.5928], ["N", 0.1678, 0.1677, 0.5921], ["N", 0.334, 0.5004, 0.593], ["N", 0.5017, 0.8342, 0.59], ["N", 0.5021, 0.3328, 0.5903], ["N", 0.669, 0.6693, 0.5908], ["N", 0.8349, 0.999, 0.5938], ["N", 0.6702, 0.1681, 0.59], ["N", 0.8359, 0.5042, 0.5931], ["N", 0.0002, 0.8343, 0.5914], ["N", 0.0014, 0.3348, 0.5912], ["Ga", 0.1661, 0.6666, 0.5488], ["Ga", 0.3328, 0.0001, 0.5497], ["Ga", 0.1666, 0.1666, 0.5498], ["Ga", 0.3331, 0.4997, 0.5498], ["Ga", 0.5006, 0.8333, 0.5486], ["Ga", 0.5001, 0.3328, 0.5488], ["Ga", 0.6676, 0.6674, 0.5491], ["Ga", 0.8338, 0.9997, 0.5502], ["Ga", 0.6675, 0.1671, 0.5486], ["Ga", 0.8343, 0.5013, 0.55], ["Ga", 0.9997, 0.8334, 0.5495], ["Ga", 0.0003, 0.3338, 0.5494], ["N", 0.0, 0.5, 0.5355], ["N", 0.1667, 0.8333, 0.5355], ["N", 0.0, 0.0, 0.5355], ["N", 0.1667, 0.3333, 0.5355], ["N", 0.3333, 0.6667, 0.5355], ["N", 0.3333, 0.1667, 0.5355], ["N", 0.5, 0.5, 0.5355], ["N", 0.6667, 0.8333, 0.5355], ["N", 0.5, 0.0, 0.5355], ["N", 0.6667, 0.3333, 0.5355], ["N", 0.8333, 0.6667, 0.5355], ["N", 0.8333, 0.1667, 0.5355], ["Ga", 0.0, 0.5, 0.4933], ["Ga", 0.1667, 0.8333, 0.4933], ["Ga", 0.0, 0.0, 0.4933], ["Ga", 0.1667, 0.3333, 0.4933], ["Ga", 0.3333, 0.6667, 0.4933], ["Ga", 0.3333, 0.1667, 0.4933], ["Ga", 0.5, 0.5, 0.4933], ["Ga", 0.6667, 0.8333, 0.4933], ["Ga", 0.5, 0.0, 0.4933], ["Ga", 0.6667, 0.3333, 0.4933], ["Ga", 0.8333, 0.6667, 0.4933], ["Ga", 0.8333, 0.1667, 0.4933], ["N", 0.1667, 0.6667, 0.4794], ["N", 0.3333, 1.0, 0.4794], ["N", 0.1667, 0.1667, 0.4794], ["N", 0.3333, 0.5, 0.4794], ["N", 0.5, 0.8333, 0.4794], ["N", 0.5, 0.3333, 0.4794], ["N", 0.6667, 0.6667, 0.4794], ["N", 0.8333, 1.0, 0.4794], ["N", 0.6667, 0.1667, 0.4794], ["N", 0.8333, 0.5, 0.4794], ["N", 0.0, 0.8333, 0.4794], ["N", 1.0, 0.3333, 0.4794], ["Ga", 0.1667, 0.6667, 0.4372], ["Ga", 0.3333, 1.0, 0.4372], ["Ga", 0.1667, 0.1667, 0.4372], ["Ga", 0.3333, 0.5, 0.4372], ["Ga", 0.5, 0.8333, 0.4372], ["Ga", 0.5, 0.3333, 0.4372], ["Ga", 0.6667, 0.6667, 0.4372], ["Ga", 0.8333, 1.0, 0.4372], ["Ga", 0.6667, 0.1667, 0.4372], ["Ga", 0.8333, 0.5, 0.4372], ["Ga", 0.0, 0.8333, 0.4372], ["Ga", 1.0, 0.3333, 0.4372], ["N", 0.0, 0.5, 0.4234], ["N", 0.1667, 0.8333, 0.4234], ["N", 0.0, 0.0, 0.4234], ["N", 0.1667, 0.3333, 0.4234], ["N", 0.3333, 0.6667, 0.4234], ["N", 0.3333, 0.1667, 0.4234], ["N", 0.5, 0.5, 0.4234], ["N", 0.6667, 0.8333, 0.4234], ["N", 0.5, 0.0, 0.4234], ["N", 0.6667, 0.3333, 0.4234], ["N", 0.8333, 0.6667, 0.4234], ["N", 0.8333, 0.1667, 0.4234], ["Ga", 0.0, 0.5, 0.3812], ["Ga", 0.1667, 0.8333, 0.3812], ["Ga", 0.0, 0.0, 0.3812], ["Ga", 0.1667, 0.3333, 0.3812], ["Ga", 0.3333, 0.6667, 0.3812], ["Ga", 0.3333, 0.1667, 0.3812], ["Ga", 0.5, 0.5, 0.3812], ["Ga", 0.6667, 0.8333, 0.3812], ["Ga", 0.5, 0.0, 0.3812], ["Ga", 0.6667, 0.3333, 0.3812], ["Ga", 0.8333, 0.6667, 0.3812], ["Ga", 0.8333, 0.1667, 0.3812], ["N", 0.1667, 0.6667, 0.3674], ["N", 0.3333, 1.0, 0.3674], ["N", 0.1667, 0.1667, 0.3674], ["N", 0.3333, 0.5, 0.3674], ["N", 0.5, 0.8333, 0.3674], ["N", 0.5, 0.3333, 0.3674], ["N", 0.6667, 0.6667, 0.3674], ["N", 0.8333, 1.0, 0.3674], ["N", 0.6667, 0.1667, 0.3674], ["N", 0.8333, 0.5, 0.3674], ["N", 0.0, 0.8333, 0.3674], ["N", 1.0, 0.3333, 0.3674], ["H", 0.3333, 1.0, 0.3454], ["H", 0.1667, 0.1667, 0.3454], ["H", 0.3333, 0.5, 0.3454], ["H", 0.5, 0.8333, 0.3454], ["H", 0.6667, 0.6667, 0.3454], ["H", 0.6667, 0.1667, 0.3454], ["H", 0.8333, 0.5, 0.3454], ["H", 0.0, 0.8333, 0.3454], ["H", 1.0, 0.3333, 0.3454], ["Ga", 0.9968, 0.5044, 0.9994], ["Ga", 0.1705, 0.835, 0.0004], ["Ga", 0.0033, 0.0066, 0.9981], ["Ga", 0.1653, 0.3357, 0.0009], ["Ga", 0.3404, 0.6696, 0.9999], ["Ga", 0.33, 0.1688, 0.0029], ["Ga", 0.4994, 0.4972, 0.0002], ["Ga", 0.6704, 0.8363, 0.0006], ["Ga", 0.502, 0.9982, 0.9996], ["Ga", 0.661, 0.3332, 0.0008], ["Ga", 0.8371, 0.6735, 0.9993], ["Ga", 0.8374, 0.1716, 0.999], ["N", 0.1694, 0.6665, 0.013], ["N", 0.3367, 0.0016, 0.0137], ["N", 0.1632, 0.1695, 0.0152], ["N", 0.3343, 0.5004, 0.0141], ["N", 0.5041, 0.8353, 0.0147], ["N", 0.4992, 0.3335, 0.0153], ["N", 0.6668, 0.667, 0.0131], ["N", 0.8368, 0.0048, 0.0131], ["N", 0.6678, 0.1673, 0.0128], ["N", 0.8288, 0.5027, 0.014], ["N", 0.0052, 0.8403, 0.0134], ["N", 0.9996, 0.3392, 0.014], ["Ga", 0.167, 0.6661, 0.0556], ["Ga", 0.3341, 0.9998, 0.056], ["Ga", 0.1654, 0.1667, 0.0565], ["Ga", 0.3335, 0.4999, 0.056], ["Ga", 0.5006, 0.8335, 0.0563], ["Ga", 0.5004, 0.3338, 0.0567], ["Ga", 0.6668, 0.6665, 0.0556], ["Ga", 0.8346, 0.0012, 0.0555], ["Ga", 0.667, 0.1665, 0.0555], ["Ga", 0.8328, 0.5006, 0.0559], ["Ga", 0.0008, 0.8349, 0.0556], ["Ga", 0.9999, 0.3343, 0.0558], ["N", 0.0, 0.5, 0.0698], ["N", 0.1667, 0.8333, 0.0698], ["N", 0.0, 0.0, 0.0698], ["N", 0.1667, 0.3333, 0.0698], ["N", 0.3333, 0.6667, 0.0698], ["N", 0.3333, 0.1667, 0.0698], ["N", 0.5, 0.5, 0.0698], ["N", 0.6667, 0.8333, 0.0698], ["N", 0.5, 0.0, 0.0698], ["N", 0.6667, 0.3333, 0.0698], ["N", 0.8333, 0.6667, 0.0698], ["N", 0.8333, 0.1667, 0.0698], ["Ga", 0.0, 0.5, 0.1121], ["Ga", 0.1667, 0.8333, 0.1121], ["Ga", 0.0, 0.0, 0.1121], ["Ga", 0.1667, 0.3333, 0.1121], ["Ga", 0.3333, 0.6667, 0.1121], ["Ga", 0.3333, 0.1667, 0.1121], ["Ga", 0.5, 0.5, 0.1121], ["Ga", 0.6667, 0.8333, 0.1121], ["Ga", 0.5, 0.0, 0.1121], ["Ga", 0.6667, 0.3333, 0.1121], ["Ga", 0.8333, 0.6667, 0.1121], ["Ga", 0.8333, 0.1667, 0.1121], ["N", 0.1667, 0.6667, 0.1259], ["N", 0.3333, 1.0, 0.1259], ["N", 0.1667, 0.1667, 0.1259], ["N", 0.3333, 0.5, 0.1259], ["N", 0.5, 0.8333, 0.1259], ["N", 0.5, 0.3333, 0.1259], ["N", 0.6667, 0.6667, 0.1259], ["N", 0.8333, 1.0, 0.1259], ["N", 0.6667, 0.1667, 0.1259], ["N", 0.8333, 0.5, 0.1259], ["N", 0.0, 0.8333, 0.1259], ["N", 1.0, 0.3333, 0.1259], ["Ga", 0.1667, 0.6667, 0.1681], ["Ga", 0.3333, 1.0, 0.1681], ["Ga", 0.1667, 0.1667, 0.1681], ["Ga", 0.3333, 0.5, 0.1681], ["Ga", 0.5, 0.8333, 0.1681], ["Ga", 0.5, 0.3333, 0.1681], ["Ga", 0.6667, 0.6667, 0.1681], ["Ga", 0.8333, 1.0, 0.1681], ["Ga", 0.6667, 0.1667, 0.1681], ["Ga", 0.8333, 0.5, 0.1681], ["Ga", 0.0, 0.8333, 0.1681], ["Ga", 1.0, 0.3333, 0.1681], ["N", 0.0, 0.5, 0.1819], ["N", 0.1667, 0.8333, 0.1819], ["N", 0.0, 0.0, 0.1819], ["N", 0.1667, 0.3333, 0.1819], ["N", 0.3333, 0.6667, 0.1819], ["N", 0.3333, 0.1667, 0.1819], ["N", 0.5, 0.5, 0.1819], ["N", 0.6667, 0.8333, 0.1819], ["N", 0.5, 0.0, 0.1819], ["N", 0.6667, 0.3333, 0.1819], ["N", 0.8333, 0.6667, 0.1819], ["N", 0.8333, 0.1667, 0.1819], ["Ga", 0.0, 0.5, 0.2241], ["Ga", 0.1667, 0.8333, 0.2241], ["Ga", 0.0, 0.0, 0.2241], ["Ga", 0.1667, 0.3333, 0.2241], ["Ga", 0.3333, 0.6667, 0.2241], ["Ga", 0.3333, 0.1667, 0.2241], ["Ga", 0.5, 0.5, 0.2241], ["Ga", 0.6667, 0.8333, 0.2241], ["Ga", 0.5, 0.0, 0.2241], ["Ga", 0.6667, 0.3333, 0.2241], ["Ga", 0.8333, 0.6667, 0.2241], ["Ga", 0.8333, 0.1667, 0.2241], ["N", 0.1667, 0.6667, 0.2379], ["N", 0.3333, 1.0, 0.2379], ["N", 0.1667, 0.1667, 0.2379], ["N", 0.3333, 0.5, 0.2379], ["N", 0.5, 0.8333, 0.2379], ["N", 0.5, 0.3333, 0.2379], ["N", 0.6667, 0.6667, 0.2379], ["N", 0.8333, 1.0, 0.2379], ["N", 0.6667, 0.1667, 0.2379], ["N", 0.8333, 0.5, 0.2379], ["N", 0.0, 0.8333, 0.2379], ["N", 1.0, 0.3333, 0.2379], ["H", 0.3333, 1.0, 0.2599], ["H", 0.1667, 0.1667, 0.2599], ["H", 0.3333, 0.5, 0.2599], ["H", 0.5, 0.8333, 0.2599], ["H", 0.6667, 0.6667, 0.2599], ["H", 0.6667, 0.1667, 0.2599], ["H", 0.8333, 0.5, 0.2599], ["H", 0.0, 0.8333, 0.2599], ["H", 1.0, 0.3333, 0.2599], ["O", 0.0223, 0.2386, 0.698], ["O", 0.99, 0.8981, 0.7061], ["Ga", 0.8205, 0.8586, 0.7306], ["O", 0.5294, 0.4624, 0.6931], ["Ga", 0.3403, 0.923, 0.9363], ["Ga", 0.1799, 0.0566, 0.9359], ["O", 0.941, 0.2196, 0.9029], ["O", 0.1618, 0.5213, 0.6924], ["O", 0.7454, 0.4693, 0.7163], ["O", 0.6503, 0.3035, 0.6434], ["Ti", 0.6779, 0.1656, 0.6654], ["Ti", 0.8312, 0.0378, 0.8814], ["O", 0.3314, 0.9356, 0.7913], ["Ga", 0.2944, 0.2333, 0.8833], ["Ti", 0.5957, 0.6438, 0.6707], ["O", 0.9719, 0.8006, 0.856], ["Ga", 0.8143, 0.6351, 0.8702], ["Ti", 0.9011, 0.3492, 0.8801], ["O", 0.4179, 0.6775, 0.8683], ["Ga", 0.3387, 0.4927, 0.9465], ["O", 0.9089, 0.3619, 0.8087], ["Ti", 0.9954, 0.8144, 0.6672], ["Ti", 0.8132, 0.3576, 0.7253], ["O", 0.346, 0.3936, 0.8608], ["Ti", 0.6257, 0.7423, 0.8302], ["Ti", 0.2671, 0.0767, 0.7884], ["O", 0.2508, 0.9854, 0.687], ["O", 0.5344, 0.0057, 0.6421], ["O", 0.4782, 0.4616, 0.9607], ["Ga", 0.5077, 0.7097, 0.7702], ["Ga", 0.3143, 0.5669, 0.7204], ["O", 0.1654, 0.1877, 0.9138], ["O", 0.4648, 0.9734, 0.8509], ["O", 0.84, 0.3141, 0.6889], ["O", 0.3667, 0.004, 0.7363], ["O", 0.0922, 0.4863, 0.8669], ["O", 0.4502, 0.6597, 0.6863], ["Ti", 0.457, 0.5334, 0.8827], ["Ga", 0.4732, 0.2905, 0.9406], ["O", 0.1631, 0.3582, 0.9608], ["O", 0.0379, 0.5032, 0.6449], ["O", 0.1371, 0.3027, 0.6463], ["Ga", 0.8074, 0.1782, 0.819], ["O", 0.3461, 0.2138, 0.6454], ["Ti", 0.6226, 0.5412, 0.728], ["O", 0.1948, 0.7583, 0.8658], ["O", 0.7588, 0.2027, 0.7464], ["O", 0.3425, 0.706, 0.7509], ["O", 0.5384, 0.198, 0.689], ["O", 0.5484, 0.4996, 0.642], ["O", 0.715, 0.7311, 0.7], ["O", 0.6921, 0.8542, 0.9604], ["O", 0.3996, 0.2429, 0.8021], ["O", 0.2069, 0.1731, 0.7022], ["O", 0.505, 0.7908, 0.8063], ["Ti", 0.5461, 0.8335, 0.9366], ["Ti", 0.8967, 0.4944, 0.7913], ["Ga", 0.1517, 0.8978, 0.875], ["O", 0.4877, 0.5934, 0.7389], ["Ti", 0.0214, 0.3535, 0.6713], ["O", 0.6397, 0.6165, 0.8606], ["Ti", 0.108, 0.2134, 0.7299], ["O", 0.3704, 0.8064, 0.9113], ["Ga", 0.1633, 0.6677, 0.6685], ["O", 0.1243, 0.7932, 0.6441], ["O", 0.6341, 0.9605, 0.9076], ["O", 0.798, 0.1887, 0.8584], ["O", 0.8388, 0.6568, 0.9102], ["O", 0.1924, 0.1057, 0.7536], ["Ga", 0.9474, 0.6611, 0.7292], ["O", 0.042, 0.9986, 0.647], ["O", 0.3664, 0.0879, 0.9221], ["Ti", 0.2361, 0.6273, 0.8908], ["O", 0.552, 0.4059, 0.7558], ["O", 0.5933, 0.9994, 0.6908], ["O", 0.838, 0.7124, 0.6464], ["O", 0.6477, 0.0776, 0.7968], ["Ga", 0.519, 0.3327, 0.6648], ["O", 0.2434, 0.0753, 0.8639], ["Ti", 0.7697, 0.7677, 0.93], ["O", 0.1762, 0.825, 0.9604], ["Ti", 0.0067, 0.6941, 0.9344], ["O", 0.6173, 0.7929, 0.645], ["O", 0.3875, 0.6684, 0.9614], ["O", 0.4907, 0.9523, 0.9603], ["Ti", 0.1716, 0.9875, 0.7213], ["O", 0.8918, 0.1063, 0.7954], ["O", 0.5343, 0.5841, 0.7993], ["Ga", 0.8131, 0.3394, 0.9461], ["O", 0.8362, 0.1921, 0.6448], ["O", 0.3154, 0.1809, 0.9644], ["O", 0.6745, 0.8669, 0.7551], ["O", 0.2977, 0.512, 0.909], ["O", 0.2052, 0.3904, 0.739], ["O", 0.6391, 0.3128, 0.9601], ["Ti", 0.5466, 0.4237, 0.7935], ["O", 0.9423, 0.5061, 0.7502], ["Ga", 0.0277, 0.2054, 0.9374], ["Ti", 0.4221, 0.011, 0.6998], ["O", 0.3339, 0.8138, 0.6896], ["O", 0.1154, 0.0019, 0.8083], ["O", 0.7243, 0.4666, 0.8021], ["O", 0.0414, 0.6449, 0.8073], ["O", 0.8103, 0.693, 0.7459], ["O", 0.3276, 0.717, 0.6415], ["O", 0.947, 0.5156, 0.9612], ["O", 0.5842, 0.6898, 0.9181], ["O", 0.0242, 0.0472, 0.9586], ["Ga", 0.9629, 0.9322, 0.8309], ["O", 0.1045, 0.878, 0.9148], ["O", 0.1157, 0.8116, 0.7443], ["O", 0.873, 0.5095, 0.8609], ["O", 0.917, 0.0535, 0.7405], ["O", 0.0946, 0.6213, 0.9153], ["O", 0.6774, 0.894, 0.8564], ["Ga", 0.2814, 0.8286, 0.7575], ["O", 0.0123, 0.6804, 0.691], ["O", 0.457, 0.3667, 0.9059], ["O", 0.7902, 0.8132, 0.8152], ["O", 0.8541, 0.9198, 0.9083], ["O", 0.7974, 0.355, 0.9081], ["O", 0.8648, 0.2108, 0.9593], ["Ga", 0.5126, 0.8793, 0.8751], ["Ti", 0.4803, 0.829, 0.666], ["Ga", 0.1759, 0.1685, 0.663], ["O", 0.8676, 0.7264, 0.9607], ["Ga", 0.4818, 0.9467, 0.8135], ["O", 0.9548, 0.0556, 0.8559], ["Ti", 0.7762, 0.06, 0.7653], ["Ga", 0.0522, 0.6163, 0.8452]]}, "structure_after_r2scan": {"lattice_angstrom": [[9.567, 5.524, 0.0], [-9.567, 5.524, 0.0], [0.0, 0.0, 46.351]], "sites_fractional": [["Ga", 0.0036, 0.5001, 0.606], ["Ga", 0.1641, 0.8282, 0.6054], ["Ga", 0.0033, 0.997, 0.607], ["Ga", 0.1636, 0.3304, 0.6068], ["Ga", 0.3329, 0.669, 0.6038], ["Ga", 0.337, 0.1709, 0.6055], ["Ga", 0.5039, 0.4992, 0.6043], ["Ga", 0.6623, 0.8288, 0.605], ["Ga", 0.503, 0.9998, 0.6033], ["Ga", 0.669, 0.3319, 0.6034], ["Ga", 0.833, 0.6688, 0.6066], ["Ga", 0.8347, 0.1677, 0.6054], ["N", 0.1654, 0.6655, 0.5903], ["N", 0.3321, 0.9996, 0.593], ["N", 0.1668, 0.1658, 0.5923], ["N", 0.3326, 0.498, 0.5931], ["N", 0.5009, 0.8327, 0.5898], ["N", 0.5019, 0.3322, 0.5903], ["N", 0.6688, 0.6673, 0.5908], ["N", 0.8347, 0.9978, 0.5938], ["N", 0.67, 0.1664, 0.59], ["N", 0.8367, 0.5031, 0.5928], ["N", 0.0, 0.8327, 0.5915], ["N", 0.0012, 0.3328, 0.5914], ["Ga", 0.1661, 0.6665, 0.549], ["Ga", 0.3327, 0.9999, 0.5499], ["Ga", 0.1664, 0.1666, 0.5499], ["Ga", 0.3328, 0.4993, 0.55], ["Ga", 0.5003, 0.8332, 0.5486], ["Ga", 0.5001, 0.333, 0.5488], ["Ga", 0.6676, 0.667, 0.5492], ["Ga", 0.8338, 0.9997, 0.5503], ["Ga", 0.6675, 0.1667, 0.5487], ["Ga", 0.8345, 0.5014, 0.55], ["Ga", 0.9997, 0.8333, 0.5497], ["Ga", 0.0004, 0.3336, 0.5495], ["N", 0.0, 0.5, 0.5355], ["N", 0.1667, 0.8333, 0.5355], ["N", 0.0, 0.0, 0.5355], ["N", 0.1667, 0.3333, 0.5355], ["N", 0.3333, 0.6667, 0.5355], ["N", 0.3333, 0.1667, 0.5355], ["N", 0.5, 0.5, 0.5355], ["N", 0.6667, 0.8333, 0.5355], ["N", 0.5, 0.0, 0.5355], ["N", 0.6667, 0.3333, 0.5355], ["N", 0.8333, 0.6667, 0.5355], ["N", 0.8333, 0.1667, 0.5355], ["Ga", 0.0, 0.5, 0.4933], ["Ga", 0.1667, 0.8333, 0.4933], ["Ga", 0.0, 0.0, 0.4933], ["Ga", 0.1667, 0.3333, 0.4933], ["Ga", 0.3333, 0.6667, 0.4933], ["Ga", 0.3333, 0.1667, 0.4933], ["Ga", 0.5, 0.5, 0.4933], ["Ga", 0.6667, 0.8333, 0.4933], ["Ga", 0.5, 0.0, 0.4933], ["Ga", 0.6667, 0.3333, 0.4933], ["Ga", 0.8333, 0.6667, 0.4933], ["Ga", 0.8333, 0.1667, 0.4933], ["N", 0.1667, 0.6667, 0.4794], ["N", 0.3333, 1.0, 0.4794], ["N", 0.1667, 0.1667, 0.4794], ["N", 0.3333, 0.5, 0.4794], ["N", 0.5, 0.8333, 0.4794], ["N", 0.5, 0.3333, 0.4794], ["N", 0.6667, 0.6667, 0.4794], ["N", 0.8333, 1.0, 0.4794], ["N", 0.6667, 0.1667, 0.4794], ["N", 0.8333, 0.5, 0.4794], ["N", 0.0, 0.8333, 0.4794], ["N", 1.0, 0.3333, 0.4794], ["Ga", 0.1667, 0.6667, 0.4372], ["Ga", 0.3333, 1.0, 0.4372], ["Ga", 0.1667, 0.1667, 0.4372], ["Ga", 0.3333, 0.5, 0.4372], ["Ga", 0.5, 0.8333, 0.4372], ["Ga", 0.5, 0.3333, 0.4372], ["Ga", 0.6667, 0.6667, 0.4372], ["Ga", 0.8333, 1.0, 0.4372], ["Ga", 0.6667, 0.1667, 0.4372], ["Ga", 0.8333, 0.5, 0.4372], ["Ga", 0.0, 0.8333, 0.4372], ["Ga", 1.0, 0.3333, 0.4372], ["N", 0.0, 0.5, 0.4234], ["N", 0.1667, 0.8333, 0.4234], ["N", 0.0, 0.0, 0.4234], ["N", 0.1667, 0.3333, 0.4234], ["N", 0.3333, 0.6667, 0.4234], ["N", 0.3333, 0.1667, 0.4234], ["N", 0.5, 0.5, 0.4234], ["N", 0.6667, 0.8333, 0.4234], ["N", 0.5, 0.0, 0.4234], ["N", 0.6667, 0.3333, 0.4234], ["N", 0.8333, 0.6667, 0.4234], ["N", 0.8333, 0.1667, 0.4234], ["Ga", 0.0, 0.5, 0.3812], ["Ga", 0.1667, 0.8333, 0.3812], ["Ga", 0.0, 0.0, 0.3812], ["Ga", 0.1667, 0.3333, 0.3812], ["Ga", 0.3333, 0.6667, 0.3812], ["Ga", 0.3333, 0.1667, 0.3812], ["Ga", 0.5, 0.5, 0.3812], ["Ga", 0.6667, 0.8333, 0.3812], ["Ga", 0.5, 0.0, 0.3812], ["Ga", 0.6667, 0.3333, 0.3812], ["Ga", 0.8333, 0.6667, 0.3812], ["Ga", 0.8333, 0.1667, 0.3812], ["N", 0.1667, 0.6667, 0.3674], ["N", 0.3333, 1.0, 0.3674], ["N", 0.1667, 0.1667, 0.3674], ["N", 0.3333, 0.5, 0.3674], ["N", 0.5, 0.8333, 0.3674], ["N", 0.5, 0.3333, 0.3674], ["N", 0.6667, 0.6667, 0.3674], ["N", 0.8333, 1.0, 0.3674], ["N", 0.6667, 0.1667, 0.3674], ["N", 0.8333, 0.5, 0.3674], ["N", 0.0, 0.8333, 0.3674], ["N", 1.0, 0.3333, 0.3674], ["H", 0.3333, 1.0, 0.3454], ["H", 0.1667, 0.1667, 0.3454], ["H", 0.3333, 0.5, 0.3454], ["H", 0.5, 0.8333, 0.3454], ["H", 0.6667, 0.6667, 0.3454], ["H", 0.6667, 0.1667, 0.3454], ["H", 0.8333, 0.5, 0.3454], ["H", 0.0, 0.8333, 0.3454], ["H", 1.0, 0.3333, 0.3454], ["Ga", 0.9942, 0.5019, 0.9993], ["Ga", 0.1681, 0.8328, 0.0002], ["Ga", 0.0014, 0.0047, 0.9983], ["Ga", 0.1627, 0.3336, 0.0008], ["Ga", 0.3379, 0.6674, 0.9999], ["Ga", 0.3279, 0.1668, 0.0029], ["Ga", 0.497, 0.495, 0.0001], ["Ga", 0.6685, 0.8343, 0.0006], ["Ga", 0.4996, 0.9959, 0.9994], ["Ga", 0.6589, 0.3314, 0.0007], ["Ga", 0.835, 0.6713, 0.9996], ["Ga", 0.8352, 0.1697, 0.999], ["N", 0.1671, 0.6644, 0.0129], ["N", 0.3347, 0.9994, 0.0136], ["N", 0.1616, 0.1681, 0.0152], ["N", 0.3323, 0.4986, 0.0141], ["N", 0.5022, 0.8331, 0.0145], ["N", 0.4971, 0.3317, 0.0153], ["N", 0.6649, 0.6651, 0.013], ["N", 0.8347, 0.0029, 0.0131], ["N", 0.6656, 0.1653, 0.0127], ["N", 0.8269, 0.5008, 0.014], ["N", 0.0033, 0.8383, 0.0134], ["N", 0.9977, 0.3375, 0.0139], ["Ga", 0.1667, 0.6658, 0.0555], ["Ga", 0.3338, 0.9995, 0.0559], ["Ga", 0.1652, 0.1667, 0.0565], ["Ga", 0.3331, 0.4997, 0.0559], ["Ga", 0.5003, 0.8333, 0.0562], ["Ga", 0.5002, 0.3337, 0.0567], ["Ga", 0.6665, 0.6662, 0.0556], ["Ga", 0.8342, 0.001, 0.0555], ["Ga", 0.6667, 0.1662, 0.0554], ["Ga", 0.8325, 0.5004, 0.0559], ["Ga", 0.0006, 0.8347, 0.0556], ["Ga", 0.9997, 0.3342, 0.0558], ["N", 0.0, 0.5, 0.0698], ["N", 0.1667, 0.8333, 0.0698], ["N", 0.0, 0.0, 0.0698], ["N", 0.1667, 0.3333, 0.0698], ["N", 0.3333, 0.6667, 0.0698], ["N", 0.3333, 0.1667, 0.0698], ["N", 0.5, 0.5, 0.0698], ["N", 0.6667, 0.8333, 0.0698], ["N", 0.5, 0.0, 0.0698], ["N", 0.6667, 0.3333, 0.0698], ["N", 0.8333, 0.6667, 0.0698], ["N", 0.8333, 0.1667, 0.0698], ["Ga", 0.0, 0.5, 0.1121], ["Ga", 0.1667, 0.8333, 0.1121], ["Ga", 0.0, 0.0, 0.1121], ["Ga", 0.1667, 0.3333, 0.1121], ["Ga", 0.3333, 0.6667, 0.1121], ["Ga", 0.3333, 0.1667, 0.1121], ["Ga", 0.5, 0.5, 0.1121], ["Ga", 0.6667, 0.8333, 0.1121], ["Ga", 0.5, 0.0, 0.1121], ["Ga", 0.6667, 0.3333, 0.1121], ["Ga", 0.8333, 0.6667, 0.1121], ["Ga", 0.8333, 0.1667, 0.1121], ["N", 0.1667, 0.6667, 0.1259], ["N", 0.3333, 1.0, 0.1259], ["N", 0.1667, 0.1667, 0.1259], ["N", 0.3333, 0.5, 0.1259], ["N", 0.5, 0.8333, 0.1259], ["N", 0.5, 0.3333, 0.1259], ["N", 0.6667, 0.6667, 0.1259], ["N", 0.8333, 1.0, 0.1259], ["N", 0.6667, 0.1667, 0.1259], ["N", 0.8333, 0.5, 0.1259], ["N", 0.0, 0.8333, 0.1259], ["N", 1.0, 0.3333, 0.1259], ["Ga", 0.1667, 0.6667, 0.1681], ["Ga", 0.3333, 1.0, 0.1681], ["Ga", 0.1667, 0.1667, 0.1681], ["Ga", 0.3333, 0.5, 0.1681], ["Ga", 0.5, 0.8333, 0.1681], ["Ga", 0.5, 0.3333, 0.1681], ["Ga", 0.6667, 0.6667, 0.1681], ["Ga", 0.8333, 1.0, 0.1681], ["Ga", 0.6667, 0.1667, 0.1681], ["Ga", 0.8333, 0.5, 0.1681], ["Ga", 0.0, 0.8333, 0.1681], ["Ga", 1.0, 0.3333, 0.1681], ["N", 0.0, 0.5, 0.1819], ["N", 0.1667, 0.8333, 0.1819], ["N", 0.0, 0.0, 0.1819], ["N", 0.1667, 0.3333, 0.1819], ["N", 0.3333, 0.6667, 0.1819], ["N", 0.3333, 0.1667, 0.1819], ["N", 0.5, 0.5, 0.1819], ["N", 0.6667, 0.8333, 0.1819], ["N", 0.5, 0.0, 0.1819], ["N", 0.6667, 0.3333, 0.1819], ["N", 0.8333, 0.6667, 0.1819], ["N", 0.8333, 0.1667, 0.1819], ["Ga", 0.0, 0.5, 0.2241], ["Ga", 0.1667, 0.8333, 0.2241], ["Ga", 0.0, 0.0, 0.2241], ["Ga", 0.1667, 0.3333, 0.2241], ["Ga", 0.3333, 0.6667, 0.2241], ["Ga", 0.3333, 0.1667, 0.2241], ["Ga", 0.5, 0.5, 0.2241], ["Ga", 0.6667, 0.8333, 0.2241], ["Ga", 0.5, 0.0, 0.2241], ["Ga", 0.6667, 0.3333, 0.2241], ["Ga", 0.8333, 0.6667, 0.2241], ["Ga", 0.8333, 0.1667, 0.2241], ["N", 0.1667, 0.6667, 0.2379], ["N", 0.3333, 1.0, 0.2379], ["N", 0.1667, 0.1667, 0.2379], ["N", 0.3333, 0.5, 0.2379], ["N", 0.5, 0.8333, 0.2379], ["N", 0.5, 0.3333, 0.2379], ["N", 0.6667, 0.6667, 0.2379], ["N", 0.8333, 1.0, 0.2379], ["N", 0.6667, 0.1667, 0.2379], ["N", 0.8333, 0.5, 0.2379], ["N", 0.0, 0.8333, 0.2379], ["N", 1.0, 0.3333, 0.2379], ["H", 0.3333, 1.0, 0.2599], ["H", 0.1667, 0.1667, 0.2599], ["H", 0.3333, 0.5, 0.2599], ["H", 0.5, 0.8333, 0.2599], ["H", 0.6667, 0.6667, 0.2599], ["H", 0.6667, 0.1667, 0.2599], ["H", 0.8333, 0.5, 0.2599], ["H", 0.0, 0.8333, 0.2599], ["H", 1.0, 0.3333, 0.2599], ["O", 0.0144, 0.2385, 0.7004], ["O", 0.9955, 0.8824, 0.708], ["Ga", 0.8185, 0.8479, 0.73], ["O", 0.5669, 0.4729, 0.6932], ["Ga", 0.3351, 0.9164, 0.936], ["Ga", 0.1735, 0.0488, 0.9361], ["O", 0.9343, 0.2106, 0.9029], ["O", 0.1635, 0.5155, 0.6919], ["O", 0.6895, 0.3818, 0.7296], ["O", 0.6535, 0.305, 0.6426], ["Ti", 0.678, 0.1674, 0.6659], ["Ti", 0.8244, 0.0282, 0.8815], ["O", 0.339, 0.9353, 0.7905], ["Ga", 0.2873, 0.2231, 0.8834], ["Ti", 0.6082, 0.6508, 0.6715], ["O", 0.9627, 0.7873, 0.8564], ["Ga", 0.8036, 0.6229, 0.8706], ["Ti", 0.8935, 0.3391, 0.8802], ["O", 0.4095, 0.6682, 0.8682], ["Ga", 0.3336, 0.4876, 0.9464], ["O", 0.9022, 0.3556, 0.8072], ["Ti", 0.9947, 0.809, 0.6677], ["Ti", 0.8238, 0.3452, 0.7279], ["O", 0.3362, 0.3836, 0.861], ["Ti", 0.6185, 0.7319, 0.8306], ["Ti", 0.2634, 0.0666, 0.7901], ["O", 0.2464, 0.9825, 0.6864], ["O", 0.5343, 0.0018, 0.6421], ["O", 0.4726, 0.4562, 0.9607], ["Ga", 0.5096, 0.6989, 0.7703], ["Ga", 0.3216, 0.5653, 0.7195], ["O", 0.1579, 0.1787, 0.9137], ["O", 0.4617, 0.9663, 0.8503], ["O", 0.8334, 0.3153, 0.6886], ["O", 0.3709, 0.0015, 0.7346], ["O", 0.0827, 0.4776, 0.8669], ["O", 0.4556, 0.6573, 0.6865], ["Ti", 0.4467, 0.524, 0.8828], ["Ga", 0.4674, 0.2844, 0.9406], ["O", 0.159, 0.3517, 0.9606], ["O", 0.0377, 0.4976, 0.6448], ["O", 0.1311, 0.2938, 0.647], ["Ga", 0.809, 0.174, 0.8188], ["O", 0.3452, 0.2134, 0.6451], ["Ti", 0.6111, 0.5047, 0.7321], ["O", 0.1869, 0.7491, 0.8657], ["O", 0.7966, 0.1969, 0.7482], ["O", 0.3513, 0.7041, 0.7498], ["O", 0.5297, 0.1916, 0.6861], ["O", 0.5422, 0.4975, 0.6425], ["O", 0.734, 0.7732, 0.6952], ["O", 0.6848, 0.8453, 0.9603], ["O", 0.387, 0.2265, 0.8074], ["O", 0.1995, 0.167, 0.7022], ["O", 0.5022, 0.7821, 0.8059], ["Ti", 0.5391, 0.8262, 0.9369], ["Ti", 0.8887, 0.4893, 0.7904], ["Ga", 0.1424, 0.888, 0.8752], ["O", 0.499, 0.5897, 0.7379], ["Ti", 0.0161, 0.3479, 0.6715], ["O", 0.6301, 0.6052, 0.8608], ["Ti", 0.1079, 0.2127, 0.7304], ["O", 0.3627, 0.7984, 0.9111], ["Ga", 0.1648, 0.6614, 0.6682], ["O", 0.1227, 0.7879, 0.6444], ["O", 0.6258, 0.9503, 0.9072], ["O", 0.7939, 0.1802, 0.858], ["O", 0.8293, 0.6458, 0.9105], ["O", 0.2034, 0.1057, 0.7545], ["Ga", 0.9656, 0.6705, 0.7294], ["O", 0.0403, 0.9916, 0.6472], ["O", 0.3587, 0.0797, 0.9217], ["Ti", 0.2251, 0.6185, 0.891], ["O", 0.4985, 0.3772, 0.7593], ["O", 0.5937, 0.9999, 0.6906], ["O", 0.838, 0.7058, 0.6464], ["O", 0.6528, 0.0666, 0.7962], ["Ga", 0.5226, 0.3356, 0.6634], ["O", 0.2344, 0.065, 0.8638], ["Ti", 0.7602, 0.7568, 0.9301], ["O", 0.1713, 0.8205, 0.9602], ["Ti", 0.999, 0.6888, 0.9347], ["O", 0.6136, 0.7884, 0.6439], ["O", 0.3813, 0.6631, 0.9611], ["O", 0.4856, 0.947, 0.9602], ["Ti", 0.1793, 0.9899, 0.7223], ["O", 0.8999, 0.0968, 0.7986], ["O", 0.5247, 0.5726, 0.8002], ["Ga", 0.8078, 0.3338, 0.9461], ["O", 0.8364, 0.1917, 0.645], ["O", 0.3109, 0.1741, 0.9643], ["O", 0.6821, 0.8535, 0.7564], ["O", 0.2888, 0.5038, 0.9091], ["O", 0.2137, 0.3904, 0.7387], ["O", 0.6342, 0.3082, 0.9601], ["Ti", 0.5274, 0.406, 0.7964], ["O", 0.9471, 0.5109, 0.7493], ["Ga", 0.0226, 0.1984, 0.9373], ["Ti", 0.4184, 0.0062, 0.6976], ["O", 0.3336, 0.8091, 0.689], ["O", 0.1041, 0.9796, 0.8077], ["O", 0.712, 0.456, 0.799], ["O", 0.0268, 0.6386, 0.8076], ["O", 0.7986, 0.6658, 0.7406], ["O", 0.3285, 0.7123, 0.6417], ["O", 0.9429, 0.5094, 0.961], ["O", 0.575, 0.6809, 0.9182], ["O", 0.0189, 0.0413, 0.9587], ["Ga", 0.9545, 0.9198, 0.8309], ["O", 0.0933, 0.8692, 0.9149], ["O", 0.1252, 0.8134, 0.7457], ["O", 0.8615, 0.4975, 0.8606], ["O", 0.9266, 0.0394, 0.7422], ["O", 0.0857, 0.6136, 0.9151], ["O", 0.6709, 0.8848, 0.8564], ["Ga", 0.2943, 0.8301, 0.7568], ["O", 0.009, 0.6673, 0.6907], ["O", 0.4493, 0.358, 0.9059], ["O", 0.7824, 0.7995, 0.8151], ["O", 0.8443, 0.9092, 0.9087], ["O", 0.7888, 0.3447, 0.9081], ["O", 0.86, 0.2057, 0.9593], ["Ga", 0.5042, 0.8695, 0.8749], ["Ti", 0.4843, 0.8276, 0.6657], ["Ga", 0.1749, 0.1619, 0.6629], ["O", 0.8619, 0.7179, 0.9607], ["Ga", 0.4851, 0.9409, 0.8132], ["O", 0.9481, 0.0409, 0.8567], ["Ti", 0.7894, 0.0459, 0.7675], ["Ga", 0.0404, 0.6087, 0.8455]]}, "definitions": "The barrier for holes is the channel's valence edge less the insulator's, and that for electrons is the insulator's conduction edge less the channel's. By our own rule, the glass's valence edge passes over one filled level for every 20 anions, which in oxides usually puts it 0.2 to 0.7 eV under the highest, and with nitrogen can put it further. Its conduction edge passes over up to as many empty levels that are spread over fewer than ten atoms.", "run_times": ["r²SCAN and HSE06 on the channel's crystal (4 atoms): 11 s on 16 vCPUs (Intel Xeon).", "melt, quench and vibrations of the glass with PET-MAD, 6 runs (110 atoms): 2,395 to 4,242 s each on 4 vCPUs (AMD EPYC).", "r²SCAN relaxation of the glass in the DFT code, 6 runs (110 atoms): 220 to 949 s each on 16 vCPUs (AMD EPYC, Intel Xeon).", "levels of the glass in the DFT code, once with HSE06 and twice with dielectric-dependent PBE0, 6 runs (110 atoms): 337 to 811 s each on 16 vCPUs (AMD EPYC, Intel Xeon).", "melt and quench of the insulator on the channel with PET-MAD, 10 runs (298 atoms): 1,313 to 3,995 s each on 16 vCPUs (AMD EPYC).", "r²SCAN relaxation of the stack in the DFT code, 10 runs (388 atoms): 350 to 1,284 s each on 16 vCPUs (AMD EPYC, Intel Xeon)."]}